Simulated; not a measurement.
{"material": "amorphous HfAl₂O₅", "defect": "Ru in place of Al", "method": "These results are calculated by density functional theory, in the hybrid HSE06 unless a key names another functional. The film is modelled by 6 periodic cells, with no surface, which were chosen from 8 for a low energy and a wide gap. First the learned potential PET-MAD-S 1.6 quenched them from the melt at about 70 K/ps, with springs to keep hot anions from pairing. r²SCAN then aged each by keeping whichever of over 100 local disturbances lowered it, and r²SCAN+rVV10 relaxed it to zero stress. Plain r²SCAN then relaxed its atoms once more. Each site is a random Al atom of a cell. The film only relaxes about the defect, and isn't melted or annealed with it, so an impurity that was there during growth may be bonded otherwise. Our plane-wave PAW DFT code relaxed each charge at fixed volume and spin, first in r²SCAN (500 eV) from distorted starts and from the neighbouring charges' structures, and then in HSE06 (450 eV) from the best of those, at the k-point (¼, ¼, ¼), with Γ too for the band edges. Spin–orbit coupling and zero-point motion are left out. Charged cells have Kumagai and Oba's correction, and vertical levels that of Gake et al., both in our own code, with the film's dielectric constants from perturbation theory in r²SCAN, at Γ in one to three of its cells.", "known_error": "In our tests, mostly on vacancies, H and main-group guests in oxides and nitrides, a site's thermodynamic level in HSE06 moved by 0.05 eV in VASP at the same structures (root mean square), by 0.2 in a cell four times as large, and by 0.2 with 60% more starts, which moved a mean of six sites by 0.1. Most hardly moved, and a few by 1 eV or more. Those starts moved HSE06's vertical levels by 0.4 eV, and formation energies in both HSE06 and r²SCAN by 0.2, apart from two sites in Si₃N₄. Where we compared them, HSE06's gaps of such cells lay from about 1.5 eV under measured ones (SiO₂ and AlN) to about 1 over (Nb₂O₅), so whether a level near an edge is in a real film's gap isn't settled.", "check_against_measurements": "In HSE06, eleven vertical levels in amorphous oxides were 0.9 eV from measured absorption, photoemission and detrapping energies (root mean square), which misses our bar of 0.6, though an absorption also has the attraction that these leave out. The error in a change was 1.2 eV, against 2.1 for predicting none. HSE06's thermodynamic levels in two silicate glasses failed against redox potentials in melts: under 80% of pairs were in order, and changes were worse than predicting none. A melt compensates each charge and these cells don't, and the errors follow the defect's charge, by about 1 eV for each unit.", "definitions": "A level is the Fermi level at which two relaxed charges are equal in energy, whatever barrier lies between them. A vertical level keeps the atoms of its first charge, and has no attraction between electron and hole. Each method's edges are its own highest filled and lowest empty levels of the same cell with nothing added. They can be tail states, and they and the film's own traps can lie on the miscoordinated atoms that a fast quench leaves. U is the level at which a charge gains an electron less that at which it loses one. It is given only at sites where every carrier is on or beside the defect, and the spin on the Ru changes in both steps with no bond between anions made or broken, so its mean needn't be the difference of the mean levels. A carrier counts as spread if under about half of it lies in a sphere of 15 atoms' volume. So small a cell can't hold a shallow, hydrogen-like state. A state with no unpaired electron is spin-restricted. Each method has its own state of each charge, which is the lowest that it found, except that one with a spread carrier has to be 0.7 eV lower to count, and one with a carrier trapped elsewhere 0.5 eV. Charges that weren't tried can be lower, as the film itself can trap further carriers. A bond is any contact within 0.45 Å of the covalent radii's sum that no third atom bridges at over 80°. Formation energies have the Fermi level at the method's own valence edge, and exchange atoms with hcp Ru and fcc Al. They leave out what the glass itself gained, where undoing the defect shows a gain. If the Ru held all the change, its formal valence would be the charge plus 3. An atom's spin or share is that in its Voronoi cell.", "charges_tried": ["+3", "+2", "+1", "0", "−1"], "site": "6 of 6", "place_angstrom": [7.37, 8.32, 4.0], "bonds_of_the_Al_that_was_there_in_r2scan": "O at 1.75, O at 1.76, O at 1.78, O at 1.88, O at 2.27 Å", "the_host_cells_atoms_by_number_of_bonds_in_r2scan": {"Al": {"4": 12, "5": 16}, "Hf": {"5": 1, "6": 6, "7": 6, "8": 1}, "O": {"2": 1, "3": 59, "4": 10}}, "structure_before_relaxing_made_from_the_r2scan_host": {"lattice_angstrom": [[10.791, 0.1, -0.042], [0.098, 10.955, 0.252], [-0.041, 0.252, 10.757]], "positions_angstrom": {"Al1": [6.26, 1.24, 0.0], "Al2": [2.2, 8.17, 2.0], "Al3": [8.25, 2.68, 8.55], "Al4": [1.73, 4.39, 8.65], "Al5": [5.03, 7.85, 1.93], "Al6": [6.22, 3.87, 6.17], "Al7": [8.32, 8.06, 10.44], "Al8": [5.21, 2.36, 2.54], "Al9": [2.79, 6.66, 9.93], "Al10": [5.79, 10.55, 2.61], "Al11": [9.44, 3.88, 0.47], "Al12": [7.8, 1.38, 5.52], "Al13": [8.97, 5.98, 2.09], "Al14": [10.79, 7.15, 8.44], "Al15": [3.87, 10.4, 11.01], "Al16": [1.21, 5.73, 1.28], "Al17": [8.58, 11.52, 2.58], "Al18": [5.78, 8.23, 9.68], "Al19": [8.44, 5.61, 4.8], "Al20": [10.71, 4.69, 6.47], "Al21": [3.26, 4.06, 3.18], "Al22": [4.01, 8.1, 4.74], "Al23": [6.09, 8.08, 6.47], "Al24": [4.8, 5.66, 8.22], "Al25": [1.66, 9.48, 9.8], "Al26": [0.92, 7.46, 5.62], "Al27": [5.47, 5.59, 3.84], "Hf28": [10.23, 8.89, 2.64], "Hf29": [9.37, 9.44, 5.95], "Hf30": [7.17, 10.64, 8.34], "Hf31": [10.33, 0.57, 7.71], "Hf32": [10.05, 2.88, 3.55], "Hf33": [2.32, 0.38, 2.7], "Hf34": [3.43, 1.25, 8.37], "Hf35": [2.83, 5.14, 5.9], "Hf36": [5.97, 4.76, 0.58], "Hf37": [10.67, 1.09, 0.13], "Hf38": [4.91, 0.54, 5.57], "Hf39": [1.71, 1.91, 5.59], "Hf40": [2.41, 3.09, 0.57], "Hf41": [7.77, 5.65, 8.47], "O42": [0.86, 5.72, 5.5], "O43": [2.72, 6.77, 0.94], "O44": [7.21, 1.45, 9.35], "O45": [5.57, 7.2, 4.8], "O46": [9.09, 5.53, 6.43], "O47": [10.81, 8.14, 6.98], "O48": [5.6, 0.9, 3.52], "O49": [2.68, 7.49, 5.71], "O50": [5.9, 4.79, 9.34], "O51": [7.29, 10.73, 6.12], "O52": [8.58, 4.13, 9.64], "O53": [1.34, 9.62, 2.91], "O54": [8.56, 1.6, 7.09], "O55": [5.67, 6.25, 2.12], "O56": [6.11, 2.66, 1.03], "O57": [10.48, 11.08, 5.95], "O58": [9.45, 4.78, 3.56], "O59": [13.15, 9.38, 0.61], "O60": [-0.23, 8.3, 4.61], "O61": [5.24, 0.49, 7.6], "O62": [3.12, 10.33, 9.27], "O63": [6.23, 6.52, 7.42], "O64": [3.43, 2.3, 2.33], "O65": [1.74, 5.21, 10.32], "O66": [4.63, 0.95, 10.21], "O67": [6.18, 8.89, 2.85], "O68": [10.48, 3.11, 5.49], "O69": [4.88, 9.38, 5.66], "O70": [2.99, 0.43, 4.6], "O71": [7.94, 4.74, 1.31], "O72": [0.72, 7.22, 2.28], "O73": [6.04, 8.93, 8.05], "O74": [3.65, 8.19, 3.02], "O75": [0.9, 1.64, 3.52], "O76": [6.84, 4.92, 4.86], "O77": [8.54, 1.55, 3.9], "O78": [2.66, 2.94, 9.29], "O79": [6.27, 2.23, 5.59], "O80": [9.27, 2.2, 1.54], "O81": [0.21, 5.32, 8.19], "O82": [8.55, 9.76, 3.69], "O83": [9.18, 7.19, 9.13], "O84": [7.08, 11.22, 1.61], "O85": [5.12, 3.91, 3.25], "O86": [10.29, 5.37, 1.04], "O87": [3.62, 1.88, 6.47], "O88": [7.38, 3.86, 7.48], "O89": [9.89, 10.69, 1.68], "O90": [5.02, 8.71, 0.38], "O91": [1.57, 3.71, 6.96], "O92": [3.66, 5.63, 4.08], "O93": [1.4, 7.78, 9.37], "O94": [8.26, 6.88, 3.54], "O95": [2.59, 3.49, 4.71], "O96": [9.1, 9.95, 7.92], "O97": [0.3, 10.55, 9.79], "O98": [7.71, 8.2, 5.74], "O99": [4.42, 7.06, 9.39], "O100": [9.05, 7.74, 1.29], "O101": [0.27, 3.23, 10.95], "O102": [1.8, 1.01, 0.75], "O103": [1.81, 4.34, 2.19], "O104": [6.94, 6.92, 10.24], "O105": [2.96, 5.63, 8.12], "O106": [7.37, 9.47, 10.03], "O107": [9.83, 1.94, 9.12], "O108": [1.49, 0.99, 7.46], "O109": [4.17, 10.64, 2.01], "O110": [4.07, 4.28, 0.65], "O111": [4.7, 4.6, 6.67], "Ru112": [7.37, 8.32, 4.0]}}, "gap_in_hse06_ev": 5.51, "gap_in_r2scan_ev": 4.44, "levels": [{"charges": "+3/+2", "above_valence_edge_in_hse06_ev": 0.59, "below_conduction_edge_in_hse06_ev": 4.92, "above_valence_edge_in_r2scan_ev": -0.17, "notes_on_hse06": ["Here a carrier lies mainly on the film's atoms beyond the defect's first neighbours at charge +3, in a trap that the film has anyway or that the defect made."]}, {"charges": "+2/+1", "above_valence_edge_in_hse06_ev": 0.75, "below_conduction_edge_in_hse06_ev": 4.76, "above_valence_edge_in_r2scan_ev": 0.25}, {"charges": "+1/0", "above_valence_edge_in_hse06_ev": 1.71, "below_conduction_edge_in_hse06_ev": 3.8, "above_valence_edge_in_r2scan_ev": 1.09}, {"charges": "0/−1", "above_valence_edge_in_hse06_ev": 2.83, "below_conduction_edge_in_hse06_ev": 2.68, "above_valence_edge_in_r2scan_ev": 2.12}], "vertical_levels": [{"from_charge": "+2", "to_charge": "+1", "above_valence_edge_in_hse06_ev": 1.85, "below_conduction_edge_in_hse06_ev": 3.66}, {"from_charge": "+1", "to_charge": "+2", "above_valence_edge_in_hse06_ev": -0.35, "below_conduction_edge_in_hse06_ev": 5.86, "notes_on_hse06": ["Here it lies within the valence band."]}, {"from_charge": "+1", "to_charge": "0", "above_valence_edge_in_hse06_ev": 3.1, "below_conduction_edge_in_hse06_ev": 2.41}, {"from_charge": "0", "to_charge": "+1", "above_valence_edge_in_hse06_ev": 0.48, "below_conduction_edge_in_hse06_ev": 5.03}, {"from_charge": "0", "to_charge": "−1", "above_valence_edge_in_hse06_ev": 3.9, "below_conduction_edge_in_hse06_ev": 1.61}, {"from_charge": "−1", "to_charge": "0", "above_valence_edge_in_hse06_ev": 1.75, "below_conduction_edge_in_hse06_ev": 3.76}], "u_by_charge_in_hse06_ev": {"+1": 0.96, "0": 1.12}, "states_in_hse06": [{"charge": "+3", "unpaired_electrons": 2, "carriers": "some trapped elsewhere in the film", "lowest_of_the_charges_tried_at_fermi_levels": "below 0.59 eV", "formation_energy_in_r2scan_ev": 5.9, "correction_included_in_hse06_ev": 1.61, "bonds_of_the_added_Ru": "O at 1.83, O at 1.85, O at 1.90, O at 1.92, O at 1.97, O at 2.57 Å", "atoms_with_most_spin": [{"atom": "Ru112", "spin": 2.01}, {"atom": "O110", "spin": -0.83, "from_the_added_atom_angstrom": 6.2, "bonds": "Hf at 2.13, Hf at 2.17 Å"}, {"atom": "O67", "spin": 0.29, "from_the_added_atom_angstrom": 1.8, "bonds": "Al at 1.75, Ru at 1.83, Al at 2.29 Å"}, {"atom": "O82", "spin": 0.2, "from_the_added_atom_angstrom": 1.9, "bonds": "Ru at 1.90, Hf at 2.19, Hf at 2.34 Å"}], "other_minima": [{"uncorrected_energy_over_this_in_hse06_ev": 0.0, "unpaired_electrons": 4}], "unpaired_electrons_tried_in_either_method": [0, 2, 4], "starts": {"HSE06": 4, "r²SCAN": 18}, "largest_force_ev_per_angstrom": 0.012, "relaxed_positions_of_atoms_that_moved_over_0.15_angstrom": {"Al5": [4.56, 7.52, 1.64], "Al17": [8.49, 11.82, 2.42], "Al22": [4.03, 7.95, 4.66], "Al23": [6.07, 8.1, 6.65], "Hf36": [6.16, 4.85, 0.49], "O43": [2.94, 6.83, 0.98], "O45": [5.64, 7.09, 4.66], "O56": [5.95, 2.74, 0.98], "O67": [6.15, 8.83, 2.65], "O69": [5.11, 9.23, 5.48], "O82": [8.46, 9.59, 3.85], "O89": [9.75, 10.74, 1.76], "O98": [7.72, 8.03, 5.92], "O99": [4.53, 6.95, 9.52], "Ru112": [7.09, 8.3, 4.13]}}, {"charge": "+2", "unpaired_electrons": 3, "carriers": "on or beside the defect", "lowest_of_the_charges_tried_at_fermi_levels": "above 0.59 eV and below 0.75 eV", "formation_energy_in_r2scan_ev": 5.74, "correction_included_in_hse06_ev": 0.81, "bonds_of_the_added_Ru": "O at 1.82, O at 1.85, O at 1.90, O at 1.92, O at 1.98, O at 2.56 Å", "atoms_with_most_spin": [{"atom": "Ru112", "spin": 2.0}, {"atom": "O67", "spin": 0.3, "from_the_added_atom_angstrom": 1.8, "bonds": "Al at 1.74, Ru at 1.82, Al at 2.30 Å"}, {"atom": "O82", "spin": 0.2, "from_the_added_atom_angstrom": 1.9, "bonds": "Ru at 1.90, Hf at 2.19, Hf at 2.34 Å"}, {"atom": "O98", "spin": 0.16, "from_the_added_atom_angstrom": 1.9, "bonds": "Al at 1.80, Ru at 1.92, Hf at 2.14 Å"}], "other_minima": [{"uncorrected_energy_over_this_in_hse06_ev": 0.24, "unpaired_electrons": 1}], "unpaired_electrons_tried_in_either_method": [1, 3], "starts": {"HSE06": 2, "r²SCAN": 22}, "largest_force_ev_per_angstrom": 0.024, "relaxed_positions_of_atoms_that_moved_over_0.15_angstrom": {"Al5": [4.57, 7.5, 1.64], "Al17": [8.51, 11.81, 2.41], "Al22": [4.03, 7.97, 4.66], "Al23": [6.06, 8.06, 6.63], "O43": [2.93, 6.85, 0.98], "O67": [6.14, 8.81, 2.67], "O69": [5.11, 9.25, 5.48], "O72": [0.71, 7.29, 2.13], "O82": [8.47, 9.58, 3.85], "O94": [8.13, 6.87, 3.64], "O98": [7.72, 8.04, 5.94], "Ru112": [7.09, 8.31, 4.15]}}, {"charge": "+1", "unpaired_electrons": 2, "carriers": "on or beside the defect", "lowest_of_the_charges_tried_at_fermi_levels": "above 0.75 eV and below 1.71 eV", "formation_energy_in_r2scan_ev": 5.99, "correction_included_in_hse06_ev": 0.28, "bonds_of_the_added_Ru": "O at 1.84, O at 1.92, O at 1.94, O at 2.02, O at 2.05 Å", "atoms_with_most_spin": [{"atom": "Ru112", "spin": 1.47}, {"atom": "O67", "spin": 0.24, "from_the_added_atom_angstrom": 1.8, "bonds": "Al at 1.74, Ru at 1.84, Al at 2.09 Å"}, {"atom": "O98", "spin": 0.16, "from_the_added_atom_angstrom": 1.9, "bonds": "Al at 1.80, Ru at 1.92, Hf at 2.13 Å"}], "other_minima": [{"uncorrected_energy_over_this_in_hse06_ev": 0.06, "unpaired_electrons": 2}, {"uncorrected_energy_over_this_in_hse06_ev": 0.6, "unpaired_electrons": 4}], "unpaired_electrons_tried_in_either_method": [0, 2, 4], "starts": {"HSE06": 3, "r²SCAN": 15}, "largest_force_ev_per_angstrom": 0.016, "relaxed_positions_of_atoms_that_moved_over_0.15_angstrom": {"Al5": [4.65, 7.59, 1.69], "O43": [2.99, 6.88, 0.99], "O67": [6.08, 8.79, 2.64], "O69": [5.07, 9.29, 5.51], "O72": [0.74, 7.26, 2.13], "O98": [7.75, 8.08, 5.9], "Ru112": [7.08, 8.36, 4.13]}}, {"charge": "0", "unpaired_electrons": 1, "carriers": "on or beside the defect", "lowest_of_the_charges_tried_at_fermi_levels": "above 1.71 eV and below 2.83 eV", "formation_energy_in_r2scan_ev": 7.08, "bonds_of_the_added_Ru": "O at 1.95, O at 2.01, O at 2.06, O at 2.10, O at 2.12, O at 2.26 Å", "atoms_with_most_spin": [{"atom": "Ru112", "spin": 0.85}], "other_minima": [{"uncorrected_energy_over_this_in_hse06_ev": 0.45, "unpaired_electrons": 3}], "unpaired_electrons_tried_in_either_method": [1, 3, 5], "starts": {"HSE06": 2, "r²SCAN": 14}, "largest_force_ev_per_angstrom": 0.049, "relaxed_positions_of_atoms_that_moved_over_0.15_angstrom": {"Al10": [5.71, 10.53, 2.84], "Al19": [8.45, 5.86, 4.88], "Al22": [4.06, 8.35, 4.6], "Al23": [6.32, 7.71, 6.58], "Al24": [4.85, 5.48, 8.3], "Al26": [1.07, 7.62, 5.63], "Hf35": [2.91, 4.95, 5.97], "Hf38": [4.9, 0.74, 5.45], "Hf41": [7.9, 5.55, 8.56], "O42": [1.08, 5.85, 5.63], "O45": [5.53, 7.32, 4.95], "O48": [5.59, 1.12, 3.49], "O49": [2.74, 8.05, 5.62], "O50": [5.98, 4.66, 9.38], "O51": [7.39, 10.64, 6.04], "O54": [8.51, 1.47, 7.15], "O58": [9.41, 4.92, 3.63], "O61": [5.21, 0.41, 7.45], "O63": [6.31, 6.28, 7.51], "O67": [6.28, 8.9, 2.45], "O69": [5.22, 9.77, 4.65], "O73": [5.95, 8.83, 7.86], "O82": [8.61, 9.9, 3.73], "O88": [7.53, 3.81, 7.49], "O90": [4.94, 8.66, 0.22], "O94": [8.29, 7.09, 3.56], "O98": [7.94, 7.89, 5.95], "O106": [7.29, 9.37, 9.88], "O111": [4.78, 4.48, 6.72], "Ru112": [7.07, 8.56, 4.21]}}, {"charge": "−1", "unpaired_electrons": 0, "carriers": "on or beside the defect", "lowest_of_the_charges_tried_at_fermi_levels": "above 2.83 eV", "formation_energy_in_r2scan_ev": 9.2, "correction_included_in_hse06_ev": -0.02, "bonds_of_the_added_Ru": "O at 1.99, O at 2.08, O at 2.11, O at 2.15, O at 2.16, O at 2.35 Å", "other_minima": [{"uncorrected_energy_over_this_in_hse06_ev": 0.46, "unpaired_electrons": 2}], "unpaired_electrons_tried_in_either_method": [0, 2, 4], "starts": {"HSE06": 2, "r²SCAN": 13}, "largest_force_ev_per_angstrom": 0.045, "relaxed_positions_of_atoms_that_moved_over_0.15_angstrom": {"Al6": [6.35, 3.96, 6.16], "Al10": [5.7, 10.52, 2.87], "Al19": [8.48, 5.95, 4.91], "Al22": [4.06, 8.34, 4.6], "Al23": [6.35, 7.72, 6.53], "Al24": [4.84, 5.5, 8.27], "Al26": [1.05, 7.64, 5.65], "Hf35": [2.9, 5.01, 5.94], "Hf38": [4.92, 0.72, 5.46], "Hf41": [7.89, 5.55, 8.53], "O42": [1.03, 5.86, 5.62], "O45": [5.49, 7.28, 4.94], "O48": [5.59, 1.12, 3.5], "O49": [2.74, 7.98, 5.63], "O58": [9.41, 4.89, 3.66], "O61": [5.17, 0.4, 7.48], "O63": [6.31, 6.29, 7.5], "O67": [6.27, 8.92, 2.44], "O69": [5.17, 9.78, 4.69], "O73": [5.98, 8.82, 7.84], "O76": [6.87, 5.11, 4.88], "O82": [8.63, 9.95, 3.74], "O84": [7.02, 11.28, 1.74], "O90": [4.92, 8.65, 0.21], "O94": [8.47, 7.11, 3.52], "O98": [8.01, 7.75, 5.94], "O106": [7.27, 9.37, 9.88], "Ru112": [7.1, 8.52, 4.2]}}]}